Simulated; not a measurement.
{"film": "amorphous Ga–Zn oxide (Ga:Zn = 1:5)", "defect": "one added H", "method": "Plane-wave PAW DFT in VASP 6.6.1, with the potentials In_d, Ga_d_GW, Zn, O and H, at 450 eV, in a periodic amorphous cell of about 72 metal atoms, made self-consistent at the one k-point (¼, ¼, ¼). Each run begins with a rough one in PBEsol, which in a charged cell gives a BRMIX warning, as it starts from neutral atoms. Every run is a single point at a structure that r²SCAN relaxed in our DFT code, in a cell that a learned potential had quenched. A defect's structure is a minimum from a search about one site. It needn't be the lowest there, nor its charge the stable one. The cell has one defect for about 100 O, and a uniform background cancels any charge. Its O are matched to the perfect film's by the least movement, which also names any vacant site, and a distance from the defect is from the nearest of that site and its H. r²SCAN and LAK are meta-GGAs, and HSE06 is a screened hybrid. A quadrupole coupling, as NMR sees it, is C_Q = eQV_zz/h, where V_zz is the largest principal value in size of the electric field gradient at the nucleus, with the atoms at rest and no spin. η is that tensor's asymmetry, from 0 to 1, and near 1 the sign of C_Q means little. Q is 2.85783 for ²H, −25.58 for ¹⁷O, 772 for ¹¹⁵In, 107 for ⁷¹Ga and 122 for ⁶⁷Zn, in mb (Pyykkö, Mol. Phys. 116, 1328, 2018), the last good to 8%. The cores are frozen, so their polarisation is left out. The atoms described are any H, any hydroxyl's O, the nearest metal to any H on metal and, where electrons are trapped, the nearby metal or pair of metals whose spheres gain most s electrons in r²SCAN. Beside an H, those must also match the metals that hold the electrons in our DFT code. If that leaves no O or no metal, the most changed one is added, which is that within 4 Å whose 1s level the defect moves most, up or down. In, Ga and Zn count as bonded to O within 2.65, 2.35 and 2.5 Å, and to H within 2.45, 2.2 and 2.25, and H to O within 1.3.", "film's_making": "The film is modelled by 7 cubic, periodic and stoichiometric cells of 150 atoms, with no surface and no hydrogen of their own. A learned potential cooled each from a melt, at 30 K/ps from 1,900 to 700 K, at no pressure. Most compositions were cooled more slowly, but those like this one then tend to crystallise. 1 more of this film's cells was dropped for beginning to crystallise. r²SCAN relaxed the cells to zero pressure, though a cube keeps a shear stress of about 1 GPa, and aged them: it put a vacancy (neutral, and +2) or a proton at each O, or a hydride beside each metal atom, relaxed, undid that and relaxed again, and kept any form that was over 0.04 eV lower with no O–O or metal–metal bond. A wider search can still find lower ones. A sputtered or ALD film isn't made so, and its structure may differ.", "known_errors": "Against PySCF's r²SCAN with all electrons in 11 small molecules, the gradients at In, Ga and Zn were on average 10 to 12% too small with the usual potentials, and 2 to 4% with semicore ones, which free the next s and p shells. With either they were about 4% too small at O, and 3% too large at H. In four cells of amorphous InGaZnO₄, semicore potentials raised In's by 10%, Ga's by 9% and Zn's by 4%. No value here is corrected for that. In five defects' cells with the usual potentials, a cutoff of 600 eV or four k-points moved an element's in r²SCAN by under 1% on average. No larger cell was tried, and no second code has repeated a film.", "lab_check": "Against seven measured couplings of Zn, Ga and O in crystalline oxides and hydroxides, r²SCAN's median miss was 20%, which misses our bar of 15%, LAK's 20% and HSE06's 18%. r²SCAN's were 20 to 26% too small at three Ga, 43% at the one Zn, and up to 17% too large at three O. With semicore potentials, which we tried afterwards, its median miss was 18%. We found none at In or H, or in a film.", "series": "Quadrupole couplings: added H atoms in amorphous Ga–Zn oxide (Ga:Zn = 1:5)", "cell": {"name": "cell 3, site 119", "atoms_with_no_defect": "Ga12 Zn60 O78", "side_Å": 12.41, "film's_density_g/cm³": 5.27}, "charge": "−1", "hydrogen_is": "H on metal", "atoms_within_4_Å_of_the_defect_or_described_below,_by_their_numbers_in_this_cell,_xyz_in_Å": "H 150: 0.00 0.00 0.00; Zn 24: -1.43 -0.45 0.60; Zn 54: 1.49 0.37 -0.86; O 147: 0.15 0.72 -2.50; O 87: 2.47 0.51 0.99; O 92: -0.89 -1.13 2.47; O 133: 1.91 -1.47 -1.77; O 84: 1.21 -2.72 0.87; Zn 42: 0.03 -1.17 -2.88; O 115: -1.74 -2.57 0.44; O 102: -1.88 -1.28 -2.23; O 141: -3.07 0.41 0.74; Zn 31: 2.49 -1.33 1.57; Ga 9: -0.46 -2.78 1.73; Zn 17: -1.16 2.17 -2.48; Ga 4: 1.46 -3.05 -0.92; Zn 37: 1.75 1.94 2.38; Ga 5: -1.80 -2.89 -1.33; O 105: 2.72 1.43 -2.01; O 72: -0.05 2.42 2.82; O 119: -1.54 3.33 -1.02; O 113: -0.09 -3.40 -1.84", "about_this_form": ["This form came from a search for H on metal, which usually isn't the lowest at this charge: in r²SCAN a hydroxyl beside a metal–metal bond is often lower."], "nuclei": [{"nucleus": "²H of atom 150", "is": "an H on metal", "neighbours_(and_how_many_O_each_metal_has)": "Zn at 1.61 Å (3 O), Zn at 1.76 Å (4 O); nearest O at 2.60 and 2.71 Å", "C_Q_MHz": {"r²SCAN": 0.09, "LAK": 0.092, "HSE06": 0.093}, "η": {"r²SCAN": 0.02, "LAK": 0.02, "HSE06": 0.02}}, {"nucleus": "¹⁷O of atom 115", "is": "the most changed O within 4 Å", "neighbours_(and_how_many_O_each_metal_has)": "Ga at 1.80 Å (4 O), Ga at 1.83 Å (4 O), Zn at 2.14 Å (3 O)", "from_the_defect_Å": 3.13, "in_the_perfect_film": "Ga at 1.83 Å (4 O), Ga at 1.86 Å (4 O), Zn at 1.95 Å (5 O)", "moved_from_there_Å": 0.4, "in_the_perfect_film_in_r²SCAN": {"C_Q_MHz": 4.26, "η": 0.81}, "C_Q_MHz": {"r²SCAN": -4.63, "LAK": -4.33, "HSE06": -4.82}, "η": {"r²SCAN": 0.68, "LAK": 0.72, "HSE06": 0.64}}, {"nucleus": "⁶⁷Zn of atom 24", "is": "the nearest metal to an H on metal", "neighbours": "O at 1.86, 2.07 and 2.14 Å; H at 1.61 Å; nearest metal Ga at 2.77 Å", "from_the_defect_Å": 1.61, "in_the_perfect_film": "O at 1.85, 1.95, 2.20, 2.25 and 2.32 Å; nearest metal Zn at 2.69 Å", "moved_from_there_Å": 2.07, "in_the_perfect_film_in_r²SCAN": {"C_Q_MHz": -32.5, "η": 0.37}, "C_Q_MHz": {"r²SCAN": -28.3, "LAK": -28.6, "HSE06": -29.8}, "η": {"r²SCAN": 0.92, "LAK": 0.93, "HSE06": 0.88}}], "other_atoms_within_4_Å": {"columns": "the atom (and its neighbours), its distance from the defect in Å, C_Q in MHz in the perfect film in r²SCAN, the same here in r²SCAN, LAK and HSE06, and η here in r²SCAN", "rows": ["Zn 54 (4 O and 1 H, was 4 O) 1.76 -19.3 19.4 20.0 20.1 0.40", "O 147 (Zn4) 2.61 2.15 -1.92 -1.82 -2.03 0.39", "O 87 (Zn4) 2.71 2.05 -1.92 -1.78 -2.04 0.64", "O 92 (GaZn3) 2.86 4.27 2.44 2.28 2.57 0.71", "O 133 (GaZn3) 2.99 2.67 2.62 2.43 2.76 0.12", "O 84 (Ga2Zn) 3.10 4.62 3.61 3.35 3.75 0.55", "Zn 42 (5 O) 3.11 22.8 -21.2 -21.6 -21.9 0.81", "O 102 (Ga2Zn) 3.18 5.11 -4.52 -4.28 -4.77 0.98", "O 141 (Zn3) 3.19 4.81 4.92 4.56 5.15 0.40", "Zn 31 (4 O) 3.23 -14.3 -18.9 -19.3 -19.8 0.73", "Ga 9 (4 O) 3.31 13.6 18.9 18.8 19.5 0.94", "Zn 17 (4 O) 3.49 -16.3 -19.1 -19.2 -19.8 0.75", "Ga 4 (4 O) 3.50 -7.5 -10.0 -9.9 -10.5 0.23", "Zn 37 (4 O) 3.54 20.9 17.5 18.0 18.2 0.90", "Ga 5 (4 O) 3.65 11.7 11.4 11.3 11.7 0.46", "O 105 (Zn4) 3.67 1.71 2.04 2.02 2.11 0.52", "O 72 (Zn3) 3.72 4.74 4.72 4.31 4.89 0.27", "O 119 (GaZn2) 3.81 4.84 4.86 4.49 5.06 0.59", "O 113 (Ga2Zn2) 3.87 4.00 -3.85 -3.65 -4.00 0.99"]}, "run_times": ["r²SCAN ground state, with core levels and field gradients, in VASP, 2 runs (150 to 151 atoms): 329 to 424 s each on 16 vCPUs (AMD EPYC).", "LAK ground state, with core levels and field gradients, in VASP (151 atoms): 462 s on 16 vCPUs (AMD EPYC).", "HSE06 ground state, with core levels and field gradients, in VASP (151 atoms): 1,553 s on 16 vCPUs (Intel Xeon)."]}